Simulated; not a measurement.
{"formula": "HgBrF5", "space_group": "C2/c", "property": "effective masses", "method": {"name": "r²SCAN+rVV10 without spin–orbit coupling or phonons, as the bare bands' conductivity masses, averaged over each edge's carriers at 300 K", "program": "The DFT code and BoltzTraP2 26.3.1", "known_error": "In our tests against HSE06 with spin–orbit coupling, r²SCAN's mean masses were 8% off for the electrons of 12 semiconductors and 13% off for the holes of nine, which were mostly too light."}, "notes": ["A carrier's mass is the harmonic mean over directions.", "The distance to the next band is the least at one k-point, among the states within 0.1 eV of the edge.", "Spin–orbit coupling on its heavy atoms can change the masses markedly.", "Coordinates of k are in the reciprocal axes of the conventional cell.", "The remaining notes are on the crystal's structure and ground state.", "The gap of a halide in r²SCAN+rVV10 is typically 25 to 35% too narrow, by our tests."], "values": {"electron_mass_mₑ": 1.3, "electron_masses_by_direction_mₑ": {"at 11° from c": 0.57, "at 11° from the normal to the bc plane": 2.5, "along b": 5.9}, "electron_density_of_states_mass_mₑ": 1.9, "effective_density_of_conduction_states_at_300_K_per_cm3": 6.3e+19, "conduction_bottom_at": "Γ", "distance_to_the_next_conduction_band_eV": 1.28, "hole_mass_mₑ": 2.1, "hole_masses_by_direction_mₑ": {"at 7° from the normal to the ab plane": 1.6, "at 7° from a": 2.3, "along b": 2.5}, "hole_density_of_states_mass_mₑ": 2.0, "effective_density_of_valence_states_at_300_K_per_cm3": 7e+19, "valence_top_at": "zone-boundary point k = (0, 1, 0)", "distance_to_the_next_valence_band_eV": 0.28}, "structure": {"cell": {"a": 6.313, "b": 7.314, "c": 8.344, "beta": 93.99}, "sites": [["Hg", "4a", 0, 0, 0], ["Br", "4e", 0, 0.4727, 0.25], ["F", "4e", 0, 0.9519, 0.25], ["F", "8f", 0.1395, 0.2879, 0.3751], ["F", "8f", 0.1551, 0.3586, 0.8946]], "relaxed_in": "r²SCAN+rVV10", "starting_structure": "a calculated one from the Alexandria database"}, "ground_state": {"method": "r²SCAN+rVV10", "program": "dft", "energy_above_hull_meV_per_atom": 35, "magnetic_order": "none"}, "notes_on_the_results": {"notes": ["The remaining notes are on the crystal's structure and ground state.", "The crystal's relaxation began in space group P-1 with 14 atoms in the primitive cell, and ended within 0.03 Å of the higher symmetry of space group C2/c."]}, "run_times": {"this_property": ["r²SCAN+rVV10 single point with band energies, 5 runs (14 atoms, 60 k-points): from 5 s (bands at 148 k-points) to 16 s (bands at 320 k-points) on 16 vCPUs, summing to 59 s.", "BoltzTraP2, band interpolation and Boltzmann transport (14 atoms, 3 bands, 674 irreducible k-points): 11 s on 4 vCPUs (AMD EPYC).", "Together these used 16 vCPU-minutes."]}}